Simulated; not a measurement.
{"formula": "Ca4Mg3H14", "space_group": "P-62m", "property": "second-order optical susceptibility", "method": {"name": "r²SCAN perturbation theory to third order, for the electrons at low frequency with the ions held", "program": "The DFT code, with our own scripts for the figures over directions", "known_error": "In our tests on 17 crystals with gaps over 1.5 eV in r²SCAN, a main entry was typically 15% from the one measured with infrared light and at worst 3 times it, in NaNO₂, and small entries were far rougher."}, "notes": ["The response has local fields but no excitons, and keeps r²SCAN's own gap, which is about 3.8 eV on its k-mesh, though a mesh can miss the band edges.", "d is half of χ⁽²⁾, in Voigt's notation with x along a and z along c. Symmetry, and Kleinman's at low frequency, gives the entries that aren't listed, and all change sign in the inverted crystal.", "A powder's d is Kurtz and Perry's root mean square over orientations, which ignores phase matching. The largest d is a size, without its sign.", "Miller's ratio is the powder's d over the cube of the mean linear susceptibility.", "The remaining notes are on the crystal's structure and ground state.", "The gap in r²SCAN is typically 20 to 30% too narrow, by our tests."], "structure": {"cell": {"a": 6.208, "c": 6.859}, "sites": [["Ca", "2c", "1/3", "2/3", 0], ["Ca", "2e", 0, 0, 0.2334], ["Mg", "3g", 0.4419, 0, 0.5], ["H", "2d", "1/3", "2/3", 0.5], ["H", "3f", 0.7372, 0, 0], ["H", "3g", 0.7691, 0, 0.5], ["H", "6i", 0.3883, 0, 0.2247]], "relaxed_in": "r²SCAN", "starting_structure": "a calculated one from the Materials Project"}, "values": {"powder_d_pm_per_V": 0.46, "largest_d_with_pump_and_harmonic_polarised_alike_pm_per_V": 0.67, "light_polarised_for_that_d": "along a", "d_pm_per_V": {"d11": -0.67}, "refractive_indices_for_light_polarised": {"across c": 2.026, "along c": 1.963}, "miller_ratio_pm_per_V": 0.017}, "ground_state": {"method": "r²SCAN", "program": "dft", "energy_above_hull_meV_per_atom": 1, "magnetic_order": "none"}, "run_times": {"this_property": ["r²SCAN DFPT Raman tensors and χ⁽²⁾ with their ground state (21 atoms, 3×3×3 k-mesh, 4×4×4 k-mesh for the density and further k-points of its own for the field's response): 94 s on 16 vCPUs (Intel Xeon)."]}}